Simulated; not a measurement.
{"material": "amorphous SiO₂/largely crystalline HfO₂ with an oxide layer of 50% Ho and 50% W", "family": "dipole layers between amorphous silica and largely crystalline hafnia", "design": {"dopant": "W", "codopant": "Ho", "share": 50}, "added_cations_1e14_per_cm2": {"Ho": 3.63, "W": 3.63}, "method": "Learned potentials made this structure. NEP89 quenched the two films, and PET-MAD relaxed them, and then, with every mass set to 25 u, melted the middle of the stack at 5000 K, held it at 3200 K for 4.5 ps, cooled it to 1400 K in 9 ps and then to 100 K, and relaxed it. r²SCAN in our DFT code at 500 eV (PAW, Γ point, dipole correction) then relaxed it for up to 12 steps, towards 0.12 eV/Å. Atoms tagged 0 stayed where the potentials put them, and those tagged 2 moved as one body. The undoped stacks' and crystalline oxides' values were calculated beforehand in our DFT code, with the same PAW files. A threshold shift is the vacuum step of a blank, which is the same stack with a layer of HfO₂, less this stack's. The learned potential is poor for open 4f shells, so it melted Y in place of Ho, and only the DFT relaxation tells the two apart. There Ho is trivalent, with its 4f electrons held in the core, so their levels are left out of the gap.", "check_against_measurements": "This method missed its check: for six elements, differences between mean shifts were 0.32 V off, where 0.25 was allowed and predicting no change gives 0.44. That supports a large change's direction, and not its size. The other quantities are unchecked. No measured shift was compared for Ho. No measured shift was compared for W.", "limits": "There is no silicon channel, gate metal or fixed charge, and the layer was put at the interface by hand. The potentials have no explicit long-range electrostatics. PET-MAD's energies favour large dipoles more than r²SCAN's do, so it probably exaggerates differences between layers. The slab's free faces can set its gap. The melt's height is fixed by an assumed volume for each oxide, which the added thickness mostly repeats.", "note": "This is one small glass. Its step scatters from glass to glass by 0.6 to 1.2 V, depending on the layer, so only the mean of many is a prediction. A state's shares are as our DFT code divides it among the atoms, and another division would give other shares.", "caution": "Some of these results are doubtful; see the notes after them.", "zero_of_the_shifts": "The blank only adds HfO₂ to HfO₂, which should shift nothing, yet its vacuum step lies 0.26 ± 0.05 V from that of the stack with no layer, for an unknown cause. So the zero of these shifts is unsure by about that much, and those from the blank were mostly more negative than the measured ones. This layer's mean shift is negative from the blank and positive from the stack with no layer, so the calculation doesn't show which way it moves a threshold.", "threshold_shift_of_all_cells_V": {"mean": -0.226, "standard_error": 0.082, "cells": 126, "mean_from_the_stack_with_no_layer": 0.037}, "r2SCAN": {"vacuum_step_hafnia_less_silica_eV": -0.202, "slab_gap_eV": 3.416, "highest_filled_state_shares": {"Si": 0.0, "O": 0.95, "Hf": 0.03, "W": 0.01, "Ho": 0.02}, "lowest_empty_state_shares": {"Si": 0.0, "O": 0.38, "Hf": 0.11, "W": 0.51, "Ho": 0.0}, "threshold_shift_V": -1.202, "largest_force_left_eV_per_angstrom": 0.112, "dopants": {"Ho": {"effective_coordination_number": 5.33, "oxygen_bond_angstrom": 2.247, "share_of_its_oxygens_on_Si": 0.05, "share_of_its_oxygens_on_Hf": 0.5}, "W": {"effective_coordination_number": 4.33, "oxygen_bond_angstrom": 1.815, "share_of_its_oxygens_on_Si": 0.0, "share_of_its_oxygens_on_Hf": 0.5}}, "Si_O_Si_bridges": 48, "oxygens_on_one_Si": 0, "O_O_bonds": 0}, "structure_from_the_learned_potentials": {"cell_angstrom": [10.5, 10.5, 30.0], "elements": "Si O Si O O Si Si O Si O O O O Si O Si O O O O Si O Si O O Si Si Si O O O O Si O O Si O O O Si O O O Si O Si O O O O O O O Si Si O O O O O O O Si Si Si O Si O O Si O O O Hf O O O Hf Hf O Hf O O O O O O O O O O Hf O O O Hf O O O Hf O O O O O Hf O O O Hf O Hf O Hf Hf O Hf O O O O O Hf Hf O Hf Hf O O O Hf O Hf Hf O O Hf O O O Hf O Hf Hf O O W O O O W O O O O Ho Ho O O W O O O W Ho O O Ho O O", "tags": "00001100011011111111101000011110101011010100110101001100111000000000110012211121221212212221111111212211222122122122121112221111221221122122211111111111111111111111111111", "positions_angstrom": [[4.75, 7.036, 8.633], [2.42, 5.132, 5.887], [0.911, 1.338, 6.152], [9.968, 1.146, 5.383], [8.31, 0.692, 11.987], [7.308, 5.609, 9.273], [4.015, 5.354, 6.265], [6.361, 6.863, 8.843], [9.177, 10.267, 5.816], [10.255, 8.056, 9.902], [5.644, 0.584, 11.82], [8.077, 5.046, 7.986], [1.968, 3.845, 12.5], [4.24, 0.655, 11.004], [6.302, 4.626, 10.113], [0.092, 8.196, 11.504], [3.11, 4.416, 10.225], [6.124, 6.513, 18.647], [4.528, 0.777, 9.411], [2.136, 8.826, 9.286], [1.744, 4.673, 9.381], [4.184, 5.686, 7.874], [2.909, 8.426, 10.65], [8.884, 2.545, 8.098], [4.571, 6.675, 5.477], [6.017, 2.934, 6.24], [1.333, 4.062, 6.481], [6.99, 1.364, 11.379], [1.71, 7.793, 11.627], [9.447, 7.204, 12.25], [3.463, 9.78, 11.338], [9.097, 10.41, 7.456], [0.471, 3.564, 11.835], [2.568, 8.235, 5.496], [3.462, 2.004, 11.471], [8.727, 3.839, 7.124], [10.445, 9.752, 11.938], [7.035, 1.284, 9.75], [7.56, 3.459, 6.035], [8.801, 5.729, 11.852], [10.188, 4.301, 6.487], [6.948, 2.879, 11.938], [1.618, 2.688, 5.646], [0.97, 7.788, 8.849], [1.43, 6.235, 9.072], [9.843, 0.68, 11.473], [4.386, 8.223, 7.573], [0.124, 1.988, 12.055], [6.209, 0.022, 7.492], [9.85, 0.75, 9.871], [0.701, 8.116, 7.314], [10.209, 9.089, 5.296], [0.579, 3.946, 10.258], [3.348, 3.625, 11.62], [6.171, 10.5, 5.862], [0.667, 1.459, 7.752], [8.557, 5.882, 10.268], [4.727, 4.254, 12.248], [4.086, 7.404, 10.112], [5.818, 1.536, 5.4], [7.659, 10.104, 5.286], [1.819, 3.884, 8.002], [4.148, 8.184, 5.95], [5.887, 1.155, 8.601], [1.2, 8.951, 6.01], [4.926, 4.071, 5.847], [9.696, 1.158, 8.342], [5.078, 9.391, 5.36], [1.836, 2.527, 15.267], [6.274, 4.326, 11.714], [1.77, 10.483, 6.022], [5.759, 2.565, 7.81], [3.958, 4.282, 16.44], [4.312, 2.452, 24.29], [0.312, 9.456, 22.702], [4.862, 3.92, 19.45], [4.412, 1.06, 20.239], [5.529, 9.537, 20.569], [6.978, 7.702, 23.187], [6.356, 7.711, 21.032], [4.314, 5.951, 24.289], [3.169, 0.703, 24.712], [1.028, 0.358, 16.357], [5.611, 7.701, 24.659], [9.111, 9.135, 18.948], [0.314, 5.954, 22.701], [5.562, 9.455, 22.703], [7.12, 9.7, 14.227], [0.359, 4.202, 24.656], [8.088, 2.452, 22.898], [8.09, 5.953, 22.896], [0.284, 2.46, 20.57], [3.695, 6.416, 20.343], [1.017, 4.298, 16.969], [6.894, 2.233, 18.92], [5.638, 5.8, 20.433], [1.617, 0.757, 21.048], [9.522, 7.416, 20.762], [8.418, 4.203, 24.709], [0.021, 5.663, 20.578], [5.559, 2.454, 22.703], [3.17, 7.703, 24.711], [1.195, 6.38, 19.072], [1.566, 7.914, 21.103], [0.309, 2.451, 22.699], [9.564, 2.451, 24.286], [3.168, 4.203, 24.714], [9.492, 0.934, 17.664], [5.61, 4.201, 24.659], [9.566, 9.452, 24.29], [6.832, 0.615, 21.017], [9.563, 5.951, 24.287], [0.362, 0.704, 24.658], [2.73, 0.527, 19.303], [1.727, 4.203, 23.186], [2.84, 9.453, 22.899], [10.422, 9.546, 17.347], [5.562, 5.952, 22.702], [1.271, 9.357, 18.988], [9.165, 3.267, 16.453], [6.606, 9.48, 18.844], [8.42, 0.704, 24.714], [4.314, 9.453, 24.288], [6.977, 0.703, 23.188], [8.842, 8.676, 16.517], [10.406, 9.19, 20.632], [2.187, 4.541, 15.485], [3.16, 6.534, 15.328], [2.837, 2.453, 22.901], [2.841, 5.952, 22.899], [5.806, 2.537, 20.565], [5.61, 0.704, 24.661], [1.726, 0.702, 23.184], [0.502, 2.324, 16.927], [1.272, 2.043, 18.804], [8.089, 9.453, 22.906], [1.729, 7.702, 23.185], [6.607, 4.434, 16.599], [8.42, 7.7, 24.713], [0.361, 7.704, 24.657], [6.976, 4.202, 23.185], [6.841, 0.75, 16.804], [7.602, 7.808, 17.998], [8.033, 0.578, 18.999], [1.104, 7.959, 16.647], [9.507, 0.749, 20.437], [8.341, 4.841, 16.498], [5.015, 1.394, 14.779], [3.655, 9.172, 19.885], [4.749, 9.47, 15.903], [2.601, 7.486, 19.434], [9.773, 4.532, 12.351], [2.523, 9.036, 14.353], [7.27, 5.44, 12.444], [3.445, 7.493, 17.882], [2.927, 0.504, 15.4], [4.871, 6.31, 16.66], [8.754, 5.988, 17.83], [3.574, 1.135, 17.519], [6.036, 0.045, 15.388], [6.784, 4.276, 21.123], [9.588, 3.995, 20.077], [1.417, 4.172, 21.116], [1.547, 7.628, 14.946], [5.126, 2.771, 17.458], [8.626, 5.646, 14.958], [10.467, 8.307, 14.296], [8.355, 7.884, 14.598], [1.02, 5.892, 14.418], [6.754, 7.372, 16.22]]}, "structure_after_r2SCAN": {"cell_angstrom": [10.5, 10.5, 30.0], "elements": "Si O Si O O Si Si O Si O O O O Si O Si O O O O Si O Si O O Si Si Si O O O O Si O O Si O O O Si O O O Si O Si O O O O O O O Si Si O O O O O O O Si Si Si O Si O O Si O O O Hf O O O Hf Hf O Hf O O O O O O O O O O Hf O O O Hf O O O Hf O O O O O Hf O O O Hf O Hf O Hf Hf O Hf O O O O O Hf Hf O Hf Hf O O O Hf O Hf Hf O O Hf O O O Hf O Hf Hf O O W O O O W O O O O Ho Ho O O W O O O W Ho O O Ho O O", "tags": "00001100011011111111101000011110101011010100110101001100111000000000110012211121221212212221111111212211222122122122121112221111221221122122211111111111111111111111111111", "positions_angstrom": [[4.75, 7.036, 8.633], [2.42, 5.132, 5.887], [0.911, 1.338, 6.152], [9.968, 1.146, 5.383], [8.31, 0.682, 11.952], [7.333, 5.633, 9.289], [4.015, 5.354, 6.265], [6.361, 6.863, 8.843], [9.177, 10.267, 5.816], [10.297, 8.072, 9.943], [5.647, 0.582, 11.817], [8.077, 5.046, 7.986], [1.97, 3.843, 12.458], [4.249, 0.678, 10.995], [6.348, 4.642, 10.136], [0.17, 8.218, 11.544], [3.121, 4.443, 10.214], [7.037, 6.71, 18.833], [4.528, 0.78, 9.398], [2.153, 8.825, 9.251], [1.75, 4.682, 9.378], [4.184, 5.686, 7.874], [2.935, 8.451, 10.616], [8.884, 2.545, 8.098], [4.571, 6.675, 5.477], [6.017, 2.934, 6.24], [1.333, 4.062, 6.481], [6.99, 1.368, 11.375], [1.775, 7.804, 11.602], [9.539, 7.239, 12.328], [3.455, 9.813, 11.302], [9.097, 10.41, 7.456], [0.479, 3.59, 11.82], [2.568, 8.235, 5.496], [3.506, 2.043, 11.448], [8.727, 3.839, 7.124], [10.473, 9.776, 11.969], [7.033, 1.295, 9.744], [7.56, 3.459, 6.035], [8.822, 5.791, 11.891], [10.188, 4.301, 6.487], [6.955, 2.88, 11.934], [1.618, 2.688, 5.646], [0.97, 7.788, 8.849], [1.43, 6.236, 9.044], [9.848, 0.689, 11.471], [4.386, 8.223, 7.573], [0.087, 2.024, 12.036], [6.209, 0.022, 7.492], [9.868, 0.74, 9.866], [0.701, 8.116, 7.314], [10.209, 9.089, 5.296], [0.572, 3.968, 10.239], [3.361, 3.657, 11.616], [6.171, 10.5, 5.862], [0.667, 1.459, 7.752], [8.558, 5.972, 10.303], [4.744, 4.289, 12.246], [4.107, 7.419, 10.102], [5.818, 1.536, 5.4], [7.659, 10.104, 5.286], [1.819, 3.884, 8.002], [4.148, 8.184, 5.95], [5.887, 1.155, 8.601], [1.2, 8.951, 6.01], [4.926, 4.071, 5.847], [9.696, 1.158, 8.342], [5.078, 9.391, 5.36], [2.796, 2.728, 15.485], [6.306, 4.342, 11.737], [1.77, 10.483, 6.022], [5.759, 2.565, 7.81], [4.93, 4.524, 16.652], [5.195, 2.626, 24.495], [1.195, 9.63, 22.906], [5.742, 4.069, 19.629], [5.31, 1.222, 20.442], [6.424, 9.725, 20.769], [7.861, 7.876, 23.392], [7.253, 7.889, 21.229], [5.198, 6.125, 24.494], [4.052, 0.877, 24.916], [1.922, 0.556, 16.549], [6.494, 7.875, 24.864], [10.008, 9.319, 19.129], [1.197, 6.128, 22.906], [6.446, 9.629, 22.908], [7.992, 9.907, 14.431], [1.242, 4.376, 24.861], [8.971, 2.626, 23.103], [8.974, 6.127, 23.101], [1.185, 2.642, 20.78], [4.595, 6.584, 20.513], [1.999, 4.446, 17.27], [7.787, 2.414, 19.125], [6.544, 6.004, 20.634], [2.515, 0.918, 21.247], [10.43, 7.597, 20.946], [9.302, 4.377, 24.914], [0.935, 5.84, 20.785], [6.443, 2.628, 22.908], [4.053, 7.877, 24.916], [2.095, 6.568, 19.263], [2.468, 8.095, 21.294], [1.192, 2.625, 22.904], [10.447, 2.625, 24.491], [4.051, 4.377, 24.919], [10.38, 1.15, 17.872], [6.493, 4.376, 24.864], [10.45, 9.626, 24.494], [7.731, 0.791, 21.213], [10.446, 6.125, 24.491], [1.245, 0.878, 24.863], [3.629, 0.702, 19.504], [2.61, 4.377, 23.39], [3.723, 9.628, 23.104], [11.299, 9.76, 17.543], [6.446, 6.126, 22.907], [2.17, 9.531, 19.158], [10.149, 3.513, 16.537], [7.503, 9.664, 19.045], [9.304, 0.878, 24.919], [5.197, 9.627, 24.493], [7.86, 0.877, 23.393], [9.73, 8.91, 16.667], [11.307, 9.37, 20.832], [3.12, 4.722, 15.764], [4.037, 6.778, 15.497], [3.72, 2.628, 23.106], [3.724, 6.126, 23.104], [6.695, 2.721, 20.764], [6.493, 0.878, 24.866], [2.61, 0.876, 23.389], [1.418, 2.512, 17.142], [2.163, 2.201, 19.022], [8.972, 9.627, 23.11], [2.612, 7.877, 23.39], [7.534, 4.576, 16.849], [9.303, 7.874, 24.918], [1.244, 7.878, 24.862], [7.859, 4.377, 23.39], [7.678, 0.989, 16.996], [8.496, 8.009, 18.165], [8.922, 0.766, 19.219], [1.871, 8.145, 16.723], [10.409, 0.924, 20.636], [9.232, 5.039, 16.613], [5.881, 1.562, 14.915], [4.556, 9.343, 20.075], [5.602, 9.677, 16.11], [3.496, 7.675, 19.628], [9.814, 4.593, 12.345], [3.294, 9.23, 14.503], [7.31, 5.436, 12.478], [4.304, 7.686, 18.054], [3.815, 0.673, 15.621], [5.742, 6.554, 16.852], [9.675, 6.209, 17.913], [4.46, 1.333, 17.709], [6.897, 0.246, 15.586], [7.658, 4.461, 21.32], [10.494, 4.179, 20.274], [2.318, 4.348, 21.314], [2.375, 7.766, 15.056], [6.026, 2.974, 17.687], [9.335, 5.843, 15.041], [11.278, 8.243, 14.233], [9.185, 8.088, 14.791], [1.945, 5.958, 14.619], [7.613, 7.606, 16.404]]}, "notes_on_the_results": {"known_limit": "Where our DFT code holds a lanthanide's 4f shell in the core, it uses pslibrary's PAW files with an added f projector. That projector was set by agreement with VASP, so a repeat in VASP isn't wholly independent. "}, "run_times": ["melt and quench of 2 cells with the learned potential PET-MAD, 64 runs (170 atoms): 2,266 to 6,085 s each on 4 vCPUs (AMD EPYC, Intel Xeon).", "r²SCAN relaxation in our DFT code, 127 runs (170 atoms): 151 to 2,371 s each on 16 vCPUs (AMD EPYC, Intel Xeon).", "HSE06 single point in our DFT code, 4 runs (170 atoms): 523 to 592 s each on 16 vCPUs (AMD EPYC)."]}